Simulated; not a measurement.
{"formula": "C15H14FeO4", "space_group": "Cc", "property": "band gap", "method": {"name": "HSE06, without phonons or spin–orbit coupling, but for the values that name the coupling", "program": "dft", "known_error": "In our tests on crystals of molecules or rare-gas atoms, HSE06's gap was 2 to 4.6 eV narrower than our G₀W₀'s and 3.8 narrower than one measured band gap, though 0.3 above one edge of absorption."}, "notes": ["If this gap lies between the filled and the empty d levels of Fe, HSE06 may overstate it, since in pyrite it sets such levels over 1 eV farther apart than GW does (Zhang and Jiang, 2021, Front. Chem. 9, 747972).", "Coordinates of k are in the reciprocal axes of the conventional cell."], "values": {"band_gap_eV": 4.35, "gap_type": "direct", "valence_top_at": "zone-boundary point k = (0, 1, 0)", "conduction_bottom_at": "zone-boundary point k = (0, 1, 0)", "least_direct_gap_eV": 4.35, "band_gap_with_spin_orbit_eV": 4.32}, "structure": {"cell": {"a": 6.989, "b": 19.58, "c": 9.064, "beta": 102.9}, "sites": [["Fe", "4a", -0.0021, 0.1362, -0.0019], ["H", "4a", 0.0184, 0.1496, 0.6912], ["H", "4a", 0.0555, 0.2626, 0.8618], ["H", "4a", 0.103, 0.3405, 0.346], ["H", "4a", 0.1817, 0.3401, 0.0617], ["H", "4a", 0.1853, 0.4219, 0.1465], ["H", "4a", 0.2161, 0.0471, 0.8604], ["H", "4a", 0.2375, 0.4706, 0.3801], ["H", "4a", 0.2834, 0.4111, 0.9845], ["H", "4a", 0.2473, 0.2727, 0.6019], ["H", "4a", 0.2736, 0.231, 0.1394], ["H", "4a", 0.3032, 0.0823, 0.6131], ["H", "4a", 0.3088, 0.1659, 0.5336], ["H", "4a", 0.4702, 0.4821, 0.6598], ["H", "4a", 0.4569, 0.0337, 0.4178], ["C", "4a", 0.0215, 0.1495, 0.3285], ["C", "4a", 0.1022, 0.1536, 0.8064], ["C", "4a", 0.122, 0.2137, 0.8971], ["C", "4a", 0.1669, 0.3948, 0.0391], ["C", "4a", 0.2058, 0.0996, 0.8945], ["C", "4a", 0.1959, 0.3624, 0.4461], ["C", "4a", 0.2373, 0.1975, 0.0424], ["C", "4a", 0.2668, 0.4309, 0.465], ["C", "4a", 0.2724, 0.3259, 0.5816], ["C", "4a", 0.2918, 0.1268, 0.0412], ["C", "4a", 0.3016, 0.1112, 0.5105], ["C", "4a", 0.3907, 0.0861, 0.1711], ["C", "4a", 0.3888, 0.4373, 0.6125], ["C", "4a", 0.3917, 0.372, 0.6862], ["C", "4a", 0.4687, 0.0882, 0.4412], ["O", "4a", 0.04, 0.2078, 0.3745], ["O", "4a", 0.1215, 0.0956, 0.4032], ["O", "4a", 0.4216, 0.0252, 0.1675], ["O", "4a", 0.4404, 0.1244, 0.2979]], "relaxed_in": "r²SCAN+rVV10", "starting_structure": "a measured one from the Crystallography Open Database"}, "ground_state": {"method": "r²SCAN+rVV10", "program": "dft", "energy_above_hull_meV_per_atom": 222, "band_gap_eV": 2.7, "magnetic_order": "none"}, "notes_on_the_results": {"notes": ["The valence bands are as high at Γ, to within 0.01 eV.", "The conduction bands are as low at a point near k = (0.03, 1, −0.36), to within 0.01 eV.", "The gap with spin–orbit coupling is HSE06's, less the 0.03 eV that the coupling takes from the gap in r²SCAN on this structure.", "The remaining notes are on the crystal's structure and ground state.", "Its volume ends 7% smaller than in the measured structure from which it began. The calculation leaves out thermal and zero-point expansion."]}, "run_times": {"this_property": ["HSE06 single point with band energies (68 atoms, 20 k-points, bands at 5 k-points): 86 s on 32 vCPUs (Intel Xeon).", "r²SCAN single point, 2 runs (68 atoms): 11 s (20 k-points) and 42 s (60 k-points) on 16 vCPUs (Intel Xeon).", "r²SCAN single point with band energies, 3 runs (68 atoms, 20 k-points): from 14 s (bands at 17 k-points) to 44 s (bands at 49 k-points) on 16 vCPUs, summing to 85 s.", "r²SCAN+SOC single point with band energies (68 atoms, 20 k-points, with a search for the band edges over many further k-points): 2.7 min on 16 vCPUs (Intel Xeon).", "Together these used 2.1 vCPU-hours.", "Of these, the runs added for a study of the band edges with spin–orbit coupling (methods run: r²SCAN, r²SCAN+SOC) used 80 vCPU-minutes.", "A calculation may also rest on runs that weren't added for it."]}}